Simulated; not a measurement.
{"formula": "Pb2(VO)3(SeO3)5", "space_group": "Pnma", "property": "relaxed structure and ground state", "method": {"name": "PBE", "program": "dft", "in_general": "The crystal is relaxed with density functional theory in a plane-wave PAW code, using PBE, a GGA functional, with spin. DFT starts from a learned potential's guess (PET-MAD or PET-OMat) where that lies near the starting structure, and from the starting structure too where the guess goes far. A few collinear magnetic orders are tried wherever a moment survives, and the relaxation keeps the starting symmetry unless such an order lowers it. All this is at 0 K, for perfectly ordered crystals, without zero-point energy, spin–orbit coupling, a Hubbard U or long-range dispersion forces.", "caveats": ["Spin–orbit coupling, which is left out, may narrow or close this gap. In our tests on 186 insulators with lead, pooled over methods from PBE and r²SCAN to hybrids and G₀W₀, it took 0.3 eV off the gap in the median, and up to 1.4."]}, "values": {"volume_Å3_per_atom": 15.74, "density_g_per_cm3": 4.71, "formation_energy_eV_per_atom": -1.356, "band_gap_eV": 1.19, "least_direct_gap_eV": 1.21, "magnetic_order": "antiferromagnetic", "net_spin_moment_μB_per_formula_unit": 0.0, "largest_atomic_spin_moment_μB": 0.65}, "structure": {"cell": {"a": 17.542, "b": 10.912, "c": 9.207}, "sites": [["Pb", "4c", 0.1955, 0.25, 0.1604], ["Pb", "4c", 0.2885, 0.25, 0.627], ["V", "4c", 0.482, 0.25, 0.5216], ["V", "8d", 0.1534, 0.5076, 0.4655], ["Se", "4c", 0.0641, 0.25, 0.5988], ["Se", "8d", 0.0444, 0.0192, 0.1768], ["Se", "8d", 0.1933, 0.5113, 0.8119], ["O", "4c", 0.0436, 0.25, 0.7762], ["O", "4c", 0.4367, 0.25, 0.3693], ["O", "8d", 0.0588, 0.1146, 0.028], ["O", "8d", 0.0828, 0.6003, 0.4688], ["O", "8d", 0.0863, 0.6162, 0.1166], ["O", "8d", 0.1162, 0.0827, 0.2835], ["O", "8d", 0.1317, 0.13, 0.5967], ["O", "8d", 0.2164, 0.5607, 0.6356], ["O", "8d", 0.2438, 0.6242, 0.9003], ["O", "8d", 0.2381, 0.6013, 0.3461]], "relaxed_in": "PBE", "starting_structure": "a measured one from the Crystallography Open Database", "before_relaxation": {"space_group": "Pnma", "cell": {"a": 17.013, "b": 10.71, "c": 9.059}, "sites": [["Pb", "4c", 0.1918, 0.25, 0.1327], ["Pb", "4c", 0.2823, 0.25, 0.644], ["V", "4c", 0.4787, 0.25, 0.5202], ["V", "8d", 0.1573, 0.5075, 0.4729], ["Se", "4c", 0.0622, 0.25, 0.6052], ["Se", "8d", 0.0455, 0.0188, 0.1835], ["Se", "8d", 0.1869, 0.519, 0.8268], ["O", "4c", 0.0421, 0.25, 0.7823], ["O", "4c", 0.4294, 0.25, 0.3704], ["O", "8d", 0.058, 0.1164, 0.0352], ["O", "8d", 0.0869, 0.605, 0.4687], ["O", "8d", 0.0887, 0.6137, 0.1181], ["O", "8d", 0.1191, 0.0821, 0.2867], ["O", "8d", 0.1292, 0.1309, 0.6037], ["O", "8d", 0.2156, 0.5633, 0.6531], ["O", "8d", 0.2422, 0.6227, 0.9207], ["O", "8d", 0.2488, 0.6019, 0.3646]]}}, "measured": ["The calculation began from the structure of COD 4315914 (Li et al., Inorganic Chemistry, 2010, doi:10.1021/ic100462r)."], "notes_on_the_results": {"notes": ["Relaxed Pb₂(VO)₃(SeO₃)₅: space group Pnma, 112 atoms in the primitive cell, 15.74 Å³ per atom, 4.71 g/cm³", "Neighbours: Pb1 has 8 O at 2.56 to 3.07 Å [2 more O at 3.52 Å]. Pb2 has 8 O (6 at 2.56 to 2.64 and 2 at 3.06 Å) [3 more O at 3.52 to 3.62 Å]. V1 has 6 O (1 at 1.61 and 5 at 2.05 to 2.15 Å) [VO₆ octahedron, uneven bonds, angles 82 to 98°]. V2 has 6 O (1 at 1.60, 4 at 1.96 to 2.11 and 1 at 2.38 Å) [VO₆ octahedron, uneven bonds, angles 68 to 109°]. Se1, Se2 and Se3 have 3 O at 1.67 to 1.77 Å [SeO₃ trigonal pyramid]. O1 has 1 Se at 1.67 Å and 1 V at 2.15 Å (Se–O–V 162°). O2 and O4 have 1 V at 1.60 to 1.61 Å. O3 and O7 have 1 Se at 1.74 to 1.77 Å, 1 V at 1.96 to 2.05 Å (Se–O–V 121 to 135°) and 1 Pb at 3.06 to 3.07 Å. O5, O6, O8 and O10 have 1 Se at 1.74 to 1.76 Å, 1 V at 2.00 to 2.11 Å (Se–O–V 104 to 120°) and 1 Pb at 2.56 to 2.64 Å. O9 has 1 Se at 1.72 Å, 1 V at 2.38 Å and 2 Pb at 2.56 and 2.81 Å. The shortest Pb–V distance is 3.53 Å.", "Formation energy: −1.356 eV per atom, from fcc Pb (space group Fm-3m), bcc V (space group Im-3m), trigonal Se (space group P3_121) and O₂ molecules.", "Magnetism: antiferromagnetic, with no net moment. Spins are opposed in all of the V2–V2 pairs at 5.29 Å and in half of the V1–V2 pairs at 5.42 Å. The moments within atomic spheres, whose radii are about 0.4 of each atom's shortest bond and so grow with it, are V1 ±0.65, V2 ±0.64, O2 ±0.08, O4 ±0.08 μB. A doubled cell would be over our limit of 160 atoms, so spins that are one cell apart were parallel in every start.", "This is the lowest state found from 46 collinear starts. On the structure relaxed from parallel spins, rougher runs with fewer k-points give the states these energies in meV per V, by the share of pairs that are opposed: this order (all of V2–V2 at 5.29 Å, half of V1–V2 at 5.42 Å, all of V2–V2 at 5.42 Å and all at 5.72 Å), −2.3; half of V2–V2 at 5.29 Å, 3/4 of V1–V2 at 5.42 Å, half of V2–V2 at 5.42 Å and all at 5.72 Å, −2.3; all of V2–V2 at 5.29 Å, half of V1–V2 at 5.42 Å, none of V2–V2 at 5.42 Å and all at 5.72 Å, −2.2; parallel, 0. With the full k-points, and relaxed only where that promised a gain, this state lies 2.3 meV per V below parallel spins. Relaxing this order promised next to no gain, so its structure is the one to which the parallel start relaxed. The list leaves out further states, from −2.2 up.", "Band gap (PBE): 1.19 eV, indirect, from the zone-boundary point k = (0, 0.5, 0.5) to Γ. The least direct gap is 1.21 eV, at Γ. Spin–orbit coupling, which is left out, may narrow or close this gap. In our tests on 186 insulators with lead, pooled over methods from PBE and r²SCAN to hybrids and G₀W₀, it took 0.3 eV off the gap in the median, and up to 1.4. Here k is in the reciprocal axes of the conventional cell."]}, "run_times": {"this_calculation": ["The learned potential PET-OMat, first guess at the structure, which DFT may not use (112 atoms): 21 s on 4 vCPUs (AMD EPYC).", "PBE single point, 50 runs (112 atoms, spin-polarised): from 21 s (4 k-points, light settings) to 6.7 min (24 k-points) on 16 vCPUs, summing to 73 min.", "PBE single point (112 atoms, 4 k-points, light settings): 99 s on 4 vCPUs (Intel Xeon).", "PBE relaxation (112 atoms, 8 k-points, spin-polarised, 11 steps): 7.6 min on 16 vCPUs (Intel Xeon).", "PBE single point with band energies, 2 runs (112 atoms, 24 k-points, spin-polarised): 14 min (bands at 39 k-points) and 15 min (bands at 20 k-points) on 16 vCPUs (Intel Xeon).", "Together these used 29 vCPU-hours."]}}